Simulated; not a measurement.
{"formula": "LiLa2IrO6", "space_group": "P2_1/c", "property": "band gap and magnetic moments under pressure", "method": {"name": "r²SCAN, from cells of slightly less and more volume with the shape and atoms relaxed, at 0 K", "program": "The DFT code (and the DFT code for the ground state's spin–orbit coupling)", "known_error": "In our tests of r²SCAN on nine mostly stiff crystals without moments, the gap's dE/d ln V was on average 1.0 eV from the measured one and its dE/dP 7 meV per GPa, though a soft crystal's error per GPa can be many times that, and those tests say nothing of a magnet's slopes."}, "notes": ["The slopes leave out spin–orbit coupling, which can change them.", "The remaining notes are on the crystal's structure and ground state.", "The magnetic orders were compared without spin–orbit coupling, which is strong on Ir, and can change which is lowest.", "r²SCAN can choose the wrong magnetic order, or give one to a crystal that really has none."], "caution": "Some of these results are doubtful; see the notes after them.", "structure": {"cell": {"a": 5.528, "b": 5.627, "c": 9.566, "beta": 124.04}, "sites": [["Li", "2a", 0, 0, 0], ["La", "4e", 0.2366, 0.0505, 0.7456], ["Ir", "2d", 0.5, 0, 0.5], ["O", "4e", 0.1663, 0.1993, 0.4558], ["O", "4e", 0.2679, 0.7203, 0.4592], ["O", "4e", 0.3325, 0.0171, 0.2541]], "relaxed_in": "r²SCAN", "starting_structure": "a measured one from the Crystallography Open Database"}, "values": {"gap_slope_with_pressure_meV_per_GPa": -14.2, "gap_slope_with_log_volume_eV": 1.44, "least_direct_gap_slope_with_log_volume_eV": 0.79, "log_moment_slope_with_log_volume": 0.23, "hydrostatic_bulk_modulus_GPa": 102}, "ground_state": {"method": "r²SCAN", "program": "The DFT code, and the DFT code for spin–orbit coupling, in r²SCAN's locally collinear form", "energy_above_hull_meV_per_atom": 0, "band_gap_eV": 0.39, "band_gap_with_spin_orbit_eV": 0.43, "magnetic_order": "antiferromagnetic"}, "notes_on_the_results": {"notes": ["With 1% less and more volume (steps of 0.01 in ln V), and the shape and atoms relaxed, in the same magnetic order, the pressure changes by +1.04 and −0.99 GPa, which is a bulk modulus of 102 GPa. Each 1% of volume changes a by 0.15%, b by 0.66% and c by 0.16%, and the angles too.", "The r²SCAN gap changes by −15 meV when squeezed and by +14 meV when stretched, so dE/d ln V is 1.44 eV and dE/dP is −14.2 meV per GPa.", "The least direct gap changes by −8 meV when squeezed and by +8 meV when stretched, so its dE/d ln V is 0.79 eV and its dE/dP is −7.8 meV per GPa.", "The integral of the spin density's size, which is 0.20 μB per atom, changes by −0.23% when squeezed and by +0.22% when stretched, so d ln m/d ln V is 0.23.", "A slope of under 1 eV in the volume is within the method's error, so even its sign is unsure.", "The remaining notes are on the crystal's structure and ground state.", "Without a U, the gap in r²SCAN of a compound with moments on an open d shell can be several times too narrow.", "By the formula's charges, its Ir has four 5d electrons, and in an octahedron spin–orbit coupling usually leaves such an ion with no moment (J = 0). So the real crystal may well have no moments on Ir, and no order of them. In our tests K₂OsBr₆ and Ba₂YIrO₆ kept their moments even with the coupling, though both are really non-magnetic (Warzanowski et al., doi:10.1103/PhysRevB.108.125120, 2023; and Hammerath et al., arXiv:1707.06027, 2017).", "The two runs' gaps are 0.43 eV with the coupling and 0.40 eV without it. The gap with the coupling is given as it stands, so its difference from the ground state's own gap includes the change of PAW data. With the coupling, single spins ended up to 28° from their starting order and axis, so its changes include that.", "With spin–orbit coupling, Ir's spin density can point many ways within each atom, and r²SCAN has no unique form for that. The run with it takes the locally collinear form, which follows the spin's direction at each point. The gap and Ir's spin can depend strongly on that choice, and on the code. The projected form, which is the DFT code's default and takes only the spin along one axis, tends to give narrower gaps, and the multicollinear form wider ones. None is known to be the most accurate."]}, "run_times": {"this_property": ["r²SCAN relaxation in a fixed cell, 7 runs (40 atoms, 84 k-points, spin-polarised): from 78 s (1 step) to 3.3 min (7 steps) on 16 vCPUs (AMD EPYC), summing to 18 min.", "r²SCAN single point with band energies, 3 runs (40 atoms, 84 k-points, spin-polarised): from 2.4 min (bands at 42 k-points) to 2.6 min (bands at 71 k-points) on 16 vCPUs (AMD EPYC), summing to 7.5 min.", "Together these used 6.7 vCPU-hours."]}}